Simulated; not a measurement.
{"formula": "Pt5Sn", "space_group": "R32", "property": "orbital make-up of the electronic states", "method": {"name": "r²SCAN, with Löwdin's projections of the states", "program": "our DFT code", "known_error": "In our tests on 61 crystals, our DFT code and VASP agreed within 0.05 eV on a centre and 1 point on a share nine times in ten, but another choice of orbitals often changes a share by 10 to 60% of itself, and typically moves a centre by 0.1 eV, or by 0.3 for an early metal's d and 0.7 for a metal's p."}, "notes": ["Our DFT code projects the states on free atoms' orbitals, made orthogonal by Löwdin's method, and our own script averages over energy, so counts and shares are approximate.", "A shell's centre is the mean energy of the middle 80% of its filled states, over all its element's atoms, and its marks are the means around their 10% and 90% points. Its count includes its share of the bonds, so a formally empty shell has one too.", "Energies are from the Fermi level, and states are counted down to −12 eV, or −17 for Sn 5s and Sn 5p. A shell may have gaps between its marks, so its centre is a mean and needn't be a level. Weight in a distant band can pull a mark far out, and the centre too.", "Densities of states are of both spins, and are converged to about 5%, except beside narrow peaks and in dips. Those at the Fermi level are averaged over about 0.1 eV, so beside a steep edge they take in its tail.", "The rest of the states lies in shells that aren't named, such as most elements' outer s, or in no orbital, as between the atoms. Most metals' empty p shells aren't projected on, so their neighbours' counts and shares take in part of that weight.", "These states are calculated without spin–orbit coupling, which would split Pt 5d and Sn 5p."], "caution": "The crystal's structure or ground state is in some doubt; see the notes after the results.", "values": {"filled_shells": {"Pt 5d": {"electrons_per_atom": 9.0, "centre_eV": -3.25, "lower_mark_eV": -5.8, "upper_mark_eV": -0.7}, "Sn 5s": {"electrons_per_atom": 1.3, "centre_eV": -8.86, "lower_mark_eV": -10.6, "upper_mark_eV": -2.6}, "Sn 5p": {"electrons_per_atom": 2.6, "centre_eV": -5.11, "lower_mark_eV": -7.5, "upper_mark_eV": -1.6}}, "states_at_the_fermi_level_per_eV_per_atom": 0.69, "mean_states_per_eV_per_atom_in_ranges_from_the_fermi_level": {"−1.5 to 0 eV": 1.17, "−0.3 to 0 eV": 0.73, "0 to 0.3 eV": 0.64, "0 to 1.5 eV": 0.45}, "shares_at_the_fermi_level_percent": {"Pt 5d": 86, "Sn 5p": 4, "Sn 5s": 3, "the rest": 7}, "states_at_the_fermi_level_per_eV_per_atom_of_its_element": {"Pt 5d": 0.71, "Sn 5s": 0.11, "Sn 5p": 0.17}}, "structure": {"cell": {"a": 4.839, "c": 14.212}, "sites": [["Pt", "6c", 0, 0, 0.1674], ["Pt", "9d", 0.6695, 0, 0], ["Sn", "3b", 0, 0, 0.5]], "relaxed_in": "r²SCAN", "starting_structure": "a calculated one from the Alexandria database"}, "ground_state": {"method": "r²SCAN", "program": "our DFT code", "energy_above_hull_meV_per_atom": 69, "magnetic_order": "none"}, "notes_on_the_results": {"notes": ["Within 1.5 eV of the Fermi level the density of states, per eV and atom and averaged over about 0.1 eV, is highest (1.69) at −0.65 eV. It stays above half of that from −1.43 to −0.23 eV. Within 1.5 eV of the Fermi level it is lowest (0.33) at +0.85 eV.", "The remaining notes are on the crystal's structure and ground state.", "Another structure of this formula, one from Alexandria in space group Cmmm, lies 40 meV per atom below the crystal."]}, "run_times": {"this_property": ["Our DFT code, r²SCAN single point with density of states (6 atoms, 9×9×9 k-mesh, 16×16×16 k-mesh for the density of states): 28 s on 16 vCPUs (Intel Xeon)."]}}